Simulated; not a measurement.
{"formula": "RbAgYBr6", "space_group": "C2", "property": "band gap", "method": {"name": "HSE06, without phonons or spin–orbit coupling", "program": "dft", "known_error": "We have no test on such magnets, and in our tests on 44 magnetic insulators of 3d metals HSE06 missed the measured gap by 0.7 eV on average."}, "notes": ["Whether the gap is direct is judged in the zone of the magnetic cell, which is twice as large as the crystal's primitive cell and folds its bands.", "The remaining notes are on the crystal's structure and ground state.", "r²SCAN+rVV10 can choose the wrong magnetic order, or give one to a crystal that really has none."], "values": {"band_gap_eV": 1.2, "gap_type": "indirect", "least_direct_gap_eV": 1.26, "sizes_of_the_largest_moments_within_atomic_spheres_μB": {"Ag": 0.33, "Br": 0.13}}, "structure": {"cell": {"a": 7.532, "b": 11.757, "c": 7.279, "beta": 95.47}, "sites": [["Rb", "2a", 0, 0, 0], ["Ag", "2b", 0, 0.3142, 0.5], ["Y", "2b", 0, 0.6616, 0.5], ["Br", "4c", 0.1154, 0.4744, 0.7286], ["Br", "4c", 0.1877, 0.7945, 0.7549], ["Br", "4c", 0.191, 0.1615, 0.6928]], "relaxed_in": "r²SCAN+rVV10", "starting_structure": "a calculated one from the Alexandria database"}, "ground_state": {"method": "r²SCAN+rVV10", "program": "dft", "energy_above_hull_meV_per_atom": 63, "band_gap_eV": 0.46, "magnetic_order": "antiferromagnetic"}, "run_times": {"this_property": ["HSE06 single point with band energies (18 atoms, 12 k-points, bands at 4 k-points, spin-polarised): 81 s on 16 vCPUs (Intel Xeon)."]}}